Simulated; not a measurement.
{"material": "amorphous C₆₉Si₃₁ at 2.896 g/cm³", "nominal_atomic_percent": {"C": 69.0, "Si": 31.0}, "how_its_cells_were_made": "Learned potentials (NEPs) cooled 6 melts of about 100 atoms (starting temperature 4000 to 4400 K) at 9.1 to 150 K/ps, at the stated density. Of several coolings of each, the amorphous one of lowest energy was annealed by the learned potential PET-MAD. The amorphous ones were 2 from NEP89 and 2 from the NEP fitted to PBEsol. VASP, in r²SCAN+rVV10 without spin, then relaxed each glass's atoms at 0 K. Springs hindered gas molecules from forming while it was hot. The density is an input. So fast a quench leaves far more dangling bonds than a real film has, and the composition may really crystallise or unmix.", "cell": "Number 2 of 4. One cell's values scatter about the glass's.", "atoms_in_the_cell": {"C": 69, "Si": 31}, "structure": {"method": "A learned potential's quench, last relaxed in r²SCAN+rVV10 by our DFT code.", "cubic_cell_side_angstrom": 9.914, "positions_angstrom": {"C": [[4.35, 0.74, 9.6], [0.29, 7.8, 8.34], [0.31, 1.68, 2.29], [5.95, 3.17, 6.56], [1.32, 4.35, 8.92], [6.31, 0.0, 0.93], [4.2, 9.81, 2.1], [5.12, 1.52, 8.67], [3.13, 0.38, 6.2], [4.18, 2.45, 8.09], [6.43, 1.41, 8.21], [0.45, 4.99, 0.03], [5.81, 3.77, 1.72], [3.57, 4.08, 6.45], [0.06, 6.24, 3.61], [2.69, 4.98, 8.96], [4.62, 3.18, 6.95], [6.91, 9.43, 2.12], [9.01, 4.59, 0.15], [7.51, 6.98, 8.67], [6.05, 2.02, 3.88], [0.59, 3.94, 5.51], [8.87, 1.46, 2.94], [4.78, 8.24, 4.63], [8.17, 3.99, 4.62], [4.07, 8.04, 7.81], [8.82, 0.23, 3.78], [6.17, 6.56, 9.22], [2.07, 3.83, 3.12], [2.14, 1.45, 5.52], [0.99, 3.26, 8.16], [1.81, 0.13, 0.58], [5.7, 5.37, 4.19], [8.79, 9.83, 9.78], [1.94, 8.27, 2.92], [1.6, 9.87, 8.94], [9.2, 7.99, 1.41], [2.33, 8.96, 6.06], [6.87, 2.29, 7.18], [1.24, 9.61, 3.07], [6.31, 5.32, 0.04], [7.25, 3.52, 1.43], [3.6, 1.34, 2.41], [8.76, 3.25, 9.54], [8.28, 0.12, 2.38], [9.27, 9.55, 1.33], [7.35, 5.78, 2.21], [3.56, 6.98, 0.76], [7.64, 7.91, 4.4], [3.5, 4.21, 3.0], [1.47, 8.48, 8.32], [9.23, 3.46, 5.53], [3.39, 5.26, 7.53], [7.76, 2.64, 0.35], [6.03, 0.79, 4.61], [1.27, 5.97, 0.73], [2.62, 6.18, 4.96], [9.61, 2.6, 8.47], [5.22, 4.46, 0.5], [0.15, 9.41, 4.11], [7.63, 4.95, 0.89], [2.56, 8.06, 7.33], [9.12, 0.42, 6.66], [5.96, 5.27, 2.69], [6.59, 6.1, 6.58], [2.52, 6.05, 0.15], [0.68, 0.28, 1.68], [7.77, 6.55, 7.4], [4.93, 9.69, 0.65]], "Si": [[7.61, 2.73, 3.27], [3.76, 3.59, 9.58], [5.47, 9.41, 3.36], [1.91, 3.07, 6.44], [9.8, 0.63, 8.46], [4.73, 2.73, 2.83], [2.0, 1.53, 3.5], [9.44, 7.62, 4.72], [0.79, 0.11, 5.72], [3.94, 4.94, 4.7], [7.68, 7.65, 2.46], [6.65, 4.52, 5.5], [0.71, 7.08, 2.14], [0.57, 3.5, 2.14], [7.66, 9.77, 5.16], [8.81, 8.01, 9.49], [4.9, 9.74, 5.84], [8.78, 4.98, 3.19], [4.72, 7.87, 9.54], [6.15, 7.01, 4.97], [2.92, 7.9, 4.49], [8.66, 2.23, 6.8], [9.67, 6.77, 6.92], [7.33, 0.96, 9.73], [4.32, 5.56, 1.82], [2.92, 8.65, 1.5], [2.11, 6.33, 6.71], [4.96, 6.39, 7.6], [1.29, 5.1, 4.28], [3.17, 0.68, 8.1], [3.0, 1.63, 0.73]]}}, "density": {"method": "It's an input.", "g_per_cm3": 2.9}, "pressure": {"method": "The static pressure at that density, in r²SCAN+rVV10 by our DFT code.", "known_error": "It was within 1.5 GPa of VASP's in 19 films. It depends on the quench, and isn't a prediction of a deposited film's stress.", "gpa": 3.4}, "thermal_conductivity": {"method": "Calculated by the harmonic theory of Allen and Feldman, in r²SCAN+rVV10 without spin, by our plane-wave PAW DFT code. That relaxed the cell's atoms again at its volume, to 0.003 eV/Å, and found its force constants by perturbation theory, at 500 eV and the k-point (¼, ¼, ¼). They were interpolated to 4×4×4 wavevectors. The long-ranged forces of the Born charges are left out in this cell, where the filled and empty levels at that k-point, which may be a defect's, lie within 0.5 eV, and the levels there are smeared by 0.05 eV. A mode's diffusivity sums its couplings to the others by the heat flux, and we gave that sum's delta function a Gaussian's standard deviation of 2.1 meV, which is four spacings of the lower half of the modes. The modes have Bose–Einstein statistics, and the structure is frozen at every temperature. Anharmonicity, the long free paths of sound waves, any electrons' heat and a film's interfaces are left out.", "known_error": "It failed its check, and can read far too low. For 17 films of silicon nitride, silicon and carbon at room temperature, it gave a median 0.7 of the measured value, and 0.4 to 1.0 for eight in ten. It told them apart no better than one constant does. Hydrogenated silicon came out at a third of the measured value, and a bulk diamond-like carbon at under a tenth. Three carbon films read 0.8 to 1.5 at room temperature, and 0.4 to 0.9 at 100 K.", "cautions": ["Some of these results are doubtful; see the notes after them."], "at_300_k_w_per_m_k": 1.3, "along_x_y_and_z_at_300_k_w_per_m_k": [1.55, 1.13, 1.21], "by_temperature_w_per_m_k": {"100 K": 0.466, "150 K": 0.777, "200 K": 1.01, "250 K": 1.18, "300 K": 1.3, "400 K": 1.44, "500 K": 1.53, "600 K": 1.58}, "notes_on_the_results": {"cautions": ["In this cell, halving or doubling the Gaussian changes the value at 100 K by 22%."]}}, "notes_on_the_results": {"remarks": ["2 of the 6 melts ended with crystallites or stacked layers, and are left out."]}, "run_times": ["r²SCAN+rVV10 relaxation, perturbation theory and Allen–Feldman sums in our DFT code (100 atoms): 445 s on 16 vCPUs (AMD EPYC)."]}